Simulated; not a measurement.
{"formula": "BaHfF6", "space_group": "Cmme", "property": "point defect", "of": {"defect": "interstitial Hf"}, "method": {"name": "HSE06 supercell at one k-point, with the atoms held where r²SCAN left them after a search in PBEsol, and corrected for its size", "program": "VASP 6.6.1, with our DFT code for the band gap and the permittivities, and pydefect 0.10.1 for the correction"}, "notes": ["Charges from +4 to −4 were calculated, in a supercell of 96 atoms whose images lie 10.9 Å apart. There, at one mean-value k-point, away from Γ, VASP relaxed 27 defect structures with PBEsol, and then, with r²SCAN, the best at each charge that the defect held. A relaxation stops, often at its first step in the second functional, once it is predicted to gain under 4 meV more in the first or 8 meV in the second, and that gain is counted. One that runs out of steps may have up to 50 meV left. The size correction (after Kumagai and Oba) uses a static permittivity of 8.2 to 13.3 by axis.", "Each charge's spin was chosen at a k-point that splits degenerate levels, and in PBEsol unless another came close there, so a higher one may be the true one. Only its likeliest places were calculated, so a lower one may have been missed. Only the nearest neighbours are listed, so longer bonds may be left out.", "The remaining notes are on the crystal's structure and ground state.", "The gap of a halide in r²SCAN is typically 25 to 35% too narrow, by our tests.", "With spin–orbit coupling a gap in r²SCAN is usually too narrow, so it needn't be nearer the real one than the gap without."], "caution": "Some of these results are doubtful; see the notes after them.", "values": {"host_band_gap_eV": 9.53, "stable_charges": null, "transition_levels": [{"charges": "+4/+3", "above_valence_band_eV": 5.67, "below_conduction_band_eV": 3.86}, {"charges": "+3/+2", "above_valence_band_eV": 6.61, "below_conduction_band_eV": 2.92}, {"charges": "+2/+1", "above_valence_band_eV": 7.26, "below_conduction_band_eV": 2.27}, {"charges": "+1/-1", "above_valence_band_eV": null, "below_conduction_band_eV": null}, {"charges": "-1/-3", "above_valence_band_eV": null, "below_conduction_band_eV": null}]}, "structure": {"cell": {"a": 7.578, "b": 11.487, "c": 5.459}, "sites": [["Ba", "4g", 0, 0.25, 0.4375], ["Hf", "4a", 0.25, 0, 0], ["F", "8m", 0, 0.0656, 0.1571], ["F", "16o", 0.1922, 0.1259, 0.7525]], "relaxed_in": "r²SCAN", "starting_structure": "a calculated one from the Materials Project"}, "ground_state": {"method": "r²SCAN", "program": "our DFT code", "energy_above_hull_meV_per_atom": 9, "magnetic_order": "none"}, "notes_on_the_results": {"notes": ["VASP then ran HSE06 on eight of the defect's structures and on the perfect cell, with the atoms held. Those are the states that were stable in r²SCAN or might become so, with any other spin that lay lowest in PBEsol but that neither of the two could hold, and the hybrid hasn't tested any other charge. The valence-band top is the perfect cell's highest level, moved by r²SCAN's step from its k-point to the true top, and the gap of 9.5 eV is HSE06's by our DFT code. These values leave out spin–orbit coupling, which narrows the ground state's gap by 0.13 eV.", "The study in r²SCAN has these doubts. At a charge of −1, but for the move of the conduction-band bottom to HSE06's, electrons are bound hardly more deeply than in the perfect crystal, if at all, and may lie on the host. So that charge isn't counted. Whether a charge more negative than +1 is stable isn't known, since that turns on an energy that this method can't give. The hybrid ran only on its structures, so a level beside a charge of −1 isn't settled here either.", "As the Fermi level rises through the gap, the defect's charge seems to go from +4 to +3, then +2, then +1, then −1, then −3. (+4/+3) lies 5.67 eV above the valence-band top and 3.86 eV below the conduction-band bottom. (+3/+2) lies 6.61 eV above the valence-band top and 2.92 eV below the conduction-band bottom. (+2/+1) lies 7.26 eV above the valence-band top and 2.27 eV below the conduction-band bottom. (+1/−1) isn't settled, and came out 7.99 eV above the valence-band top and 1.54 eV below the conduction-band bottom. It takes more than one electron at once (negative U), and there the charge 0 lies 0.23 eV higher. (−1/−3) isn't settled, and came out 9.08 eV above the valence-band top and 0.45 eV below the conduction-band bottom. It takes more than one electron at once (negative U), and there the charge −2 lies 0.14 eV higher.", "Counting from the valence-band top, the study from r²SCAN's energies, in the same gap, has (+4/+3) at 5.62 eV; (+3/+2) at 6.60 eV; (+2/+1) at 7.13 eV; (+1/−1) at 7.92 eV; (−1/−3) at 8.95 eV. Not all of that study's levels are settled.", "At a charge of +4, it has 8 F at 2.02 to 2.18 Å, and 8 F atoms have moved 0.6 to 0.7 Å off their sites. At a charge of +3, with one unpaired electron and 85% of the atoms' spin on one Hf, it has 8 F at 2.13 to 2.24 Å. At a charge of +2, it has 4 F at 2.00 Å, and one Ba atom has moved 1.7 Å away from it. At a charge of +1, with one unpaired electron and 79% of the atoms' spin on one Hf, it has 4 F at 2.07 Å, and one Ba atom has moved 1.7 Å away from it. At a charge of −1, with one unpaired electron and 53% of the atoms' spin on one Hf, it has 4 F at 2.08 to 2.12 Å, and one Ba atom has moved 1.7 Å away from it.", "At a charge of −2 at least one starting structure didn't settle, or rearranged the whole cell, and is left out. Where Hf has a partly filled d or f shell, its levels are less sure, since its structures and spins come from semilocal functionals, and a hybrid too can misplace such a shell.", "HSE06 often makes so wide a gap too narrow, by a few tenths of an eV or, in the widest, by over 2 eV, so levels may lie further from one edge or both than is given, and one just inside the true gap may be missed.", "The remaining notes are on the crystal's structure and ground state.", "The crystal lies 9 meV per atom above another structure of this formula, one built by analogy with a form of BaZrF₆, in space group P2_1/c."], "on_the_method": {"known_error": "This sort of defect wasn't checked systematically, but donors' levels deeper than 0.1 eV were 0.3 eV from measured ones on average, and anion vacancies' 0.5 eV."}}, "run_times": {"this_property": ["Our DFT code, r²SCAN single point (16 atoms, 48 k-points): 10 s on 4 vCPUs (AMD EPYC).", "Our DFT code, HSE06 single point with band energies (16 atoms, 36 k-points, bands at 4 k-points): 68 s on 16 vCPUs (AMD EPYC).", "Our DFT code, r²SCAN single point with band energies (16 atoms, 90 k-points, bands at 4 k-points): 14 s on 4 vCPUs (AMD EPYC).", "Our DFT code, r²SCAN DFPT Γ-point phonons, permittivity and Born charges with their ground state (16 atoms, 48 k-points, further k-points of its own for the field's response): 31 s on 16 vCPUs (AMD EPYC).", "pydefect, finite-size charge corrections, 39 runs: 2 to 4 s each on 4 vCPUs, summing to 1.7 min.", "Its runs, timed or not, include those on the perfect crystal, and the semilocal search for the defect's structures."]}}